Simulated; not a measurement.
{"formula": "HfCrSi", "space_group": "Pnma", "property": "phonon-limited electrical resistivity", "method": {"name": "An attempt at harmonic phonons and their coupling to the electrons by linear response in r²SCAN, without spin–orbit coupling, and then at the Boltzmann equation, whose result our own script scales to the converged plasma energy", "program": "dft", "known_error": "In our tests it gave 0.35 to 1.6 times the measured resistivities of 37 compounds, and typically 0.85 times."}, "notes": ["The remaining notes are on the crystal's structure and ground state.", "r²SCAN can give a metal moments that are too large, or that the real one lacks, and can choose the wrong order.", "r²SCAN's large moments on Cr made several metals' volumes over 5% too large in our tests."], "caution": "Some of these results are doubtful; see the notes after them.", "values": {"resistivity_300K_microohm_cm": null}, "structure": {"cell": {"a": 6.634, "b": 3.645, "c": 7.854}, "sites": [["Hf", "4c", 0.034, 0.25, 0.1701], ["Cr", "4c", 0.1316, 0.25, 0.5587], ["Si", "4c", 0.2624, 0.25, 0.8638]], "relaxed_in": "r²SCAN", "starting_structure": "a calculated one from the Materials Project"}, "ground_state": {"method": "r²SCAN", "program": "dft", "energy_above_hull_meV_per_atom": 0, "magnetic_order": "antiferromagnetic"}, "notes_on_the_results": {"notes": ["No value is given. The ground state has moments, which a run in PBEsol didn't keep, and this calculation is of the crystal without them.", "The run's numbers follow all the same. They may be far off.", "The DFT code relaxed the crystal again in r²SCAN, where its volume is 5.4% smaller and its cell's proportions change by 7%. Linear response gave its harmonic phonons and their coupling to the electrons, on a mesh that stands for a supercell 12 Å wide. The electrons' smearing of 0.4 eV, with which the phonons were calculated, can hide a weak charge-density wave. For the sums over the Fermi surface, the phonons and their coupling were interpolated onto a much denser mesh.", "By the Boltzmann equation, phonons give a perfect crystal 50.9 μΩ cm at 300 K, as the inverse of its mean conductivity. It is 43.1 along a, 63.4 along b and 50.1 along c.", "Carriers, in r²SCAN: a plasma energy of 2.47 eV, 0.43 states per eV per atom at the Fermi level, and a root mean square speed of 0.29 × 10⁶ m/s. The plasma energy is a root mean square over directions. It is 2.69 along a, 2.20 along b and 2.50 along c. The density of states is averaged over much less than 0.1 eV, and a mean over that range differs from it.", "Scattering: λ = 0.28, and λ_tr = 0.28 with each collision counted by how much it turns the current. Half of λ_tr comes from phonons under 22.9 meV. The lifetime, by Drude's formula, is 15.8 fs.", "In μΩ cm, the resistivity is 1207 λ_tr over the square of the plasma energy in eV, times 0.92 for how fully 300 K excites the phonons, and times 1.00 for the rest: the current favours the states that scatter least, and the bands change within kT of the Fermi level. With only the temperature and the phonons' excitation changed, as in Ziman's formula, it rises by 0.385% per K at 300 K, and falls to 6.16 μΩ cm at 77 K, where that formula errs high. Half of the resistivity at 77 K comes from phonons under 16.3 meV.", "The mean free path, weighted by the current, is 5.15 nm. A square wire 8 nm wide along a, the best of three directions at right angles, would have 69.2 μΩ cm, if its walls scatter every electron diffusely. Wires in other directions may differ: in our two tests on cubic metals, they gave up to 7% more in NiAl, and about twice as much in ReO₃.", "By Drude's formula, the resistivity is scaled from the plasma energy on the Fermi surface's mesh to the converged one. The mean free path isn't scaled, and its change with the mesh isn't given. With an eighth of the points on the mesh for the Fermi surface, the resistivity comes out within 1%, and the wire's differs by 1%. The full mesh's density of states is within 3% of the converged one. The phonons' own mesh wasn't refined. At q = (0, 0, 0.5), q = (0, 0.5, 0.5), q = (0.5, 0, 0) and q = (0.5, 0.5, 0) in the reciprocal axes of the cell that is given, where a distortion would double the primitive cell, the phonons are merely interpolated, so an instability there could be missed.", "The remaining notes are on the crystal's structure and ground state.", "Learned potentials relaxed some other structures of this formula and put them higher, and DFT didn't calculate them, so one may still be lower."]}, "run_times": {"this_property": ["r²SCAN single point (12 atoms, 60 k-points): 9 s on 4 vCPUs (Intel Xeon).", "r²SCAN single point (12 atoms, 540 k-points): 13 s on 16 vCPUs (AMD EPYC).", "r²SCAN relaxation, 2 runs (12 atoms): 11 s (216 k-points, 5 steps) and 13 s (200 k-points, 7 steps) on 16 vCPUs (AMD EPYC).", "r²SCAN DFPT electron–phonon coupling with its ground state, Boltzmann resistivity and Eliashberg equations (12 atoms, 216 k-points, 8-point q-mesh, 4,096-point fine k- and q-mesh): 40 min on 60 vCPUs (AMD EPYC).", "Together these used 40 vCPU-hours."]}}